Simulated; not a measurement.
{"formula": "SrBiF5", "space_group": "C2/c", "property": "band gap", "method": {"name": "HSE06, without phonons or spin–orbit coupling, but for the values that name the coupling", "program": "dft", "known_error": "In our tests on 56 compounds of Tl, Pb or Bi, HSE06 without spin–orbit coupling missed the measured gap by 0.5 eV on average, and was usually too wide."}, "notes": ["The change that spin–orbit coupling makes to the gap is from HSE06 made self-consistent with it.", "In our tests on 16 gaps under 4 eV, HSE06 with the coupling was 0.2 eV narrower than measured on average, and it can be 1 eV narrower in an ionic crystal.", "Coordinates of k are in the reciprocal axes of the conventional cell."], "values": {"band_gap_eV": 6.01, "gap_type": "direct", "valence_top_at": "zone-boundary point k = (0.5, 0.5, 0)", "conduction_bottom_at": "zone-boundary point k = (0.5, 0.5, 0)", "least_direct_gap_eV": 6.01, "band_gap_with_spin_orbit_eV": 5.15, "least_direct_gap_with_spin_orbit_eV": 5.15}, "structure": {"cell": {"a": 4.363, "b": 16.026, "c": 5.783, "beta": 92.67}, "sites": [["Sr", "4e", 0, 0.179, 0.25], ["Bi", "4e", 0, 0.4225, 0.25], ["F", "4e", 0, 0.8689, 0.25], ["F", "8f", 0.0069, 0.3076, 0.9949], ["F", "8f", 0.2439, 0.4582, 0.6082]], "relaxed_in": "r²SCAN", "starting_structure": "a calculated one, made by putting other elements into a structure from the Materials Project or the Crystallography Open Database and relaxing it with the learned potential PET-OMat"}, "ground_state": {"method": "r²SCAN", "program": "dft", "energy_above_hull_meV_per_atom": 21, "band_gap_eV": 5.16, "band_gap_with_spin_orbit_eV": 4.31, "magnetic_order": "none"}, "run_times": {"this_property": ["HSE06 single point with band energies, 2 runs (14 atoms, 36 k-points): 12 s (bands at 3 k-points) and 21 s (bands at 2 k-points) on 16 vCPUs (AMD EPYC).", "HSE06+SOC single point with band energies (14 atoms, 36 k-points, bands at 2 k-points): 3.0 min on 16 vCPUs (AMD EPYC).", "Together these used 57 vCPU-minutes."]}}